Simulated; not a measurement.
{"formula": "Sc6Pt5", "space_group": "Immm", "property": "optical response and colour of a metal", "method": {"name": "r²SCAN", "program": "dft", "known_error": "In our tests on 21 metals, its reflectance near 633 nm missed the measured one by 4 percentage points in the median, but by 19 to 28 in copper, TiN and AuAl₂, and in an earlier test by 38 in VN."}, "notes": ["The spectrum is that of independent particles, without local fields or spin–orbit coupling. The free electrons' damping isn't calculated, but taken as 0.1 eV. The transitions between bands are smeared by 0.1 eV, and their lifetimes, which would smooth peaks and dips, are left out.", "A reflectance is a flat surface's at normal incidence, and the colour is that of its mirror reflection in daylight. They and ε are means over polarisations. The film is free-standing and has that mean ε, and the sunlight is AM1.5G. The sphere is far smaller than the wavelength, and a value for a range is a mean over photon energy.", "The lowest plasmon is taken as the first energy at which ε₁ rises through zero with an ε₂ under 2, or under 5 if that zero is sharp. The strongest peak of energy loss can lie far higher. Over 8 eV ε₁ often grazes zero, so the plasmon can be many eV wide, and another zero could have counted. Its energy hasn't been tested against measurement."], "structure": {"cell": {"a": 4.541, "b": 6.686, "c": 13.652}, "sites": [["Sc", "4g", 0, 0.2563, 0], ["Sc", "8l", 0, 0.2461, 0.3366], ["Pt", "2b", 0, 0.5, 0.5], ["Pt", "4i", 0, 0, 0.1681], ["Pt", "4j", 0.5, 0, 0.3306]], "relaxed_in": "r²SCAN", "starting_structure": "a calculated one from the Alexandria database"}, "values": {"unscreened_plasma_energy_of_free_electrons_eV": 3.72, "least_unscreened_plasma_energy_over_polarisations_eV": 2.65, "polarisation_of_plasmon_and_onset": "along b", "lowest_plasmon_eV": 12.01, "interband_onset_eV": null, "reflectance_percent": {"450 nm": 30, "550 nm": 44, "633 nm": 59, "650 nm": 61}, "permittivity_at_633_nm": {"ε1": -6.1, "ε2": 8.4}, "interband_ε2": {"0.5 eV": 91, "0.75 eV": 64, "1 eV": 46, "1.25 eV": 22, "1.5 eV": 15, "2 eV": 7.9, "3 eV": 5.8, "5 eV": 14}, "plasmonic_quality_−ε1/ε2_at_633_nm": 0.72, "colour_CIELAB": {"L*": 73, "a*": 7, "b*": 19, "C*": 20}, "sunlight_absorbed_by_an_opaque_piece_percent": 40, "daylight_through_a_10_nm_film_percent": 49, "width_of_hyperbolic_range_eV": 0.0, "absorption_of_a_small_sphere_in_water_um2_per_um3": {"400 to 700 nm": 28, "700 to 1350 nm": 5.4}, "mean_interband_ε2_from_800_to_2500_nm": 44}, "ground_state": {"method": "r²SCAN", "program": "dft", "energy_above_hull_meV_per_atom": 26, "magnetic_order": "none"}, "notes_on_the_results": {"notes": ["The free electrons' plasma energy is 3.72 eV (3.5 along a, 4.7 along b and 2.7 along c). The plasmon is given for light polarised along b, where the crystal conducts best. That polarisation's ε₁ first rises through zero at 2.54 eV, but with an ε₂ of 5.4 that is too damped to count as a plasmon. The lowest zero that is sharp, or has little loss, is the plasmon at 12.01 eV.", "Up to 8 eV, the mean ε₂ of the transitions between bands has a local peak of 15 at 4.8 eV. For light polarised along b, the ε₂ of the transitions between bands is already over 1 at 0.3 eV, the lowest energy that is looked at, so no onset is given. A clear window, in which it stays under 1 just above the plasmon, is looked for only where the plasmon lies under 5 eV.", "At 633 nm, depending on the polarisation, it reflects 61% along a, 55% along b and 60% along c, a contrast of 5 points by the unrounded values.", "Between 0.5 and 5 eV, a small sphere of it in water absorbs with its most prominent peak at 2.26 eV, where its cross-section for each volume is 34 μm² per μm³ and ε is −2.1 + 6.2i for the polarisation that absorbs most. The sphere's plasmon needs ε₁ near −3.5 and a small ε₂.", "From 4.94 eV to 5.20 eV, ε₁ is negative for one polarisation and positive for another, and that is the widest of several such stretches. But to count as hyperbolic it has to be larger in size than ε₂ in both, and no such range is 0.05 eV wide. Within that stretch it comes nearest at 5.12 eV, where ε is −1.4 + 13i along a, 1.9 + 16i along b and −1.4 + 13i along c."]}, "run_times": {"this_property": ["r²SCAN single point with independent-particle optics (11 atoms, 320 k-points, 160-point k-mesh for the optics, 196 bands, k·p interpolation between the k-points): 2.5 min on 4 vCPUs (AMD EPYC)."]}}